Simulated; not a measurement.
{"formula": "Ti2RuGe2", "space_group": "P4/mbm", "property": "electric field gradients and quadrupole couplings", "method": {"name": "r²SCAN", "program": "dft", "known_error": "In our tests on 74 crystals, 83 quadrupole couplings of various elements lay typically 10% from the measured ones, and within 25% four times in five, though small ones can be far off."}, "notes": ["The gradients are for atoms at rest. Vzz is the tensor's principal value of largest size. A coupling is the size of eQVzz/h, for the isotope's tabulated quadrupole moment Q (Stone, IAEA, INDC(NDS)-0833, 2021)."], "caution": "Some of these results are doubtful; see the notes after them.", "values": {"sites": {"Ti": {"Vzz_1e21_V_per_m2": -1.75, "asymmetry": 0.94, "Vzz_axis": "at right angles to c", "isotope": "49Ti", "quadrupole_coupling_size_MHz": 10.5, "highest_NQR_line_MHz": 2.03}, "Ru": {"Vzz_1e21_V_per_m2": -2.04, "asymmetry": 0.0, "isotope": "101Ru", "quadrupole_coupling_size_MHz": 22.7, "highest_NQR_line_MHz": 6.81}, "Ge": {"Vzz_1e21_V_per_m2": 7.68, "asymmetry": 0.21, "isotope": "73Ge", "quadrupole_coupling_size_MHz": 36.4, "highest_NQR_line_MHz": 6.04}}}, "structure": {"cell": {"a": 6.327, "c": 3.846}, "sites": [["Ti", "4g", 0.1677, 0.6677, 0], ["Ru", "2b", 0, 0, 0.5], ["Ge", "4h", 0.361, 0.861, 0.5]], "relaxed_in": "r²SCAN", "starting_structure": "a calculated one from the Alexandria database"}, "ground_state": {"method": "r²SCAN", "program": "dft", "energy_above_hull_meV_per_atom": 83, "magnetic_order": "none"}, "notes_on_the_results": {"notes": ["At Ru and Ge, a coarser mesh of k-points may change the gradient by up to a quarter, or by 0.04 × 10²¹ V/m² where it is small.", "Where the asymmetry is near 1, Vzz's sign and axis say little."]}, "run_times": {"this_property": ["r²SCAN single point with electric field gradients (10 atoms, 2,430 k-points): 14 s on 16 vCPUs (AMD EPYC).", "r²SCAN single point with electric field gradients (10 atoms, 1,176 k-points): 16 s on 4 vCPUs (AMD EPYC).", "Together these used 4.8 vCPU-minutes."]}}